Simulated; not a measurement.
{"step": "Ir(EtCp)(chd)* → Ir(cyclo[C(CHCH3)CHCHCHCH])(chd)* + H*", "covered_by": "NH*, 14 in the cell, or 7.7 a nm²", "abbreviations": {"EtCp": "ethylcyclopentadienyl, C7H9", "chd": "1,3-cyclohexadiene, C6H8"}, "face": "Ir(211)", "about": "Part of a network of reactions for the thermal atomic layer deposition of Ir on itself. The slab was cut from the crystal at rev-vdW-DF2's lattice (a = 3.859 Å), and is 8.5 Å thick, with its lowest 50% of atoms held. It has (111) terraces three atoms wide, between (100) steps. In rev-vdW-DF2's tests of this slab with Cl, CO and an adatom, a finer k-mesh than the energies' moved an energy of adsorption by up to 0.008 eV (0.4%), a wider cell (where the site was the same) by 0.009 eV (0.5%), and more held layers by 0.02 eV (1.2%), where the percentages are of those energies' mean size.", "method": "Plane-wave PAW DFT in our DFT code. rev-vdW-DF2 made the structures and vibrations, from starts that learned potentials proposed, and r²SCAN+rVV10, optB88-vdW and RPBE are single points on those structures. optB88-vdW is close kin to rev-vdW-DF2, so their agreement shows little. RPBE has no dispersion, so it binds large fragments too weakly, to the slab and to each other. A star marks what is adsorbed. Energies are electronic, with no zero-point energy unless they say so. PET-MAD ran with D3 dispersion. The slab is Ir120, with its lowest 60 atoms held, in a cell of 1.82 nm² by 27.5 Å, with a dipole correction. Its k-mesh is 2×2 shifted for structures and 2×2 shifted for energies, which are extrapolated from a Gaussian smearing of 0.2 eV. Each energy had a search for lower electronic states. rev-vdW-DF2's also tested for a magnet, and the other methods have spin only where it found one. In a bond or a structure the slab's atoms are marked (s) and the layer's (l), and z is from the slab's highest atom under the layer alone. Atoms count as bonded within 1.22 times the sum of their covalent radii plus 0.1 Å, and hollows of different stacking aren't told apart. Wavenumbers are with the slab held still, so by the reduced mass the stretch of a bond to one of its atoms is too low, by up to about half where that atom is much the lighter. The layer is held still too, so the stretch of a heavy atom's bond to one of its light atoms can be several times too low. The layer's copies are spectators, and whatever the equation names is added to them. Every structure has that same count, which stay whole on the slab but are arranged anew, and its energy is taken against the layer alone, as its own search arranged it, which needn't be the lowest way. What is added can squeeze the spectators into the rest of a small cell, which can cost more than on a wide face at this coverage. Only a metal atom that is added, bare or in a complex, may bond to spectators, and not if one of its ligands is their like. Any other bond to one counts as another species, and so as another step. Whether such a layer would form, or last at a process's temperature, isn't tested here. Each reactant and product is at its lowest found, in a cell of its own with the whole layer. But Ir(EtCp)(chd)* was sought by landing the free molecule, so a lower form may lie behind a barrier. A path may pass through such a form, and the values still count from the given one.", "the_layer_alone_in_rev-vdW-DF2": {"copies_by_their_bonds": {"N to 2 Ir": 7, "N to 3 Ir": 7}}, "search": "The learned potential PET-MAD began 18 scans and 40 guesses with the bonds half made, tried tops in 64 further arrangements of the spectators, and refined the lowest. DFT tried 3 of its lowest paths, and a lower one may exist. Moves between sites, of the spectators too, are taken to be faster than the step.", "known_errors": ["Against 15 barriers of small molecules on Ru, Rh, Ir and NiAl, derived from measurements (three are those of functionals that match molecular beams, one of them RPBE), the mean absolute error was 0.41 eV (46% of the mean size) in rev-vdW-DF2, 0.50 (55%) in r²SCAN+rVV10, 0.35 (39%) in optB88-vdW and 0.16 (18%) in RPBE. On average rev-vdW-DF2 put the 7 from the gas 0.56 eV (77%) too low, the 5 splittings on the surface 0.29 eV (31%) too low and the 3 recombinations 0.28 eV (22%) too high. In rev-vdW-DF2, 29 differences between them of over 0.2 eV (0.87 on average) were 58% off, and 86% had the right sign. So rev-vdW-DF2 missed our pass mark (0.2 eV and 25%, with differences under 50% off and 85% right in sign). RPBE met it. Trends between faces are barely tested. No measured case had a halogen, a precursor or a large ligand, or was on Mo or a silicide.", "In all 26 whole reactions that were checked against tabulated enthalpies (of metal halides, carbonyls and RuO₄), all four methods put the way from the gaseous precursor to the film too far uphill, by a mean 1.6 to 1.9 eV a molecule (47% to 57% of the mean size). Their spread doesn't show this error, and how it's shared among the steps is unknown.", "That check is of clean faces. Among spectators only two values were checked, water's binding among O on Ru and CO's barrier to burning among O on Rh (with 0.44 of a layer, against the measured 0.5), and the mean absolute error was 0.18 eV (20% of the mean size) in rev-vdW-DF2, 0.33 (37%) in r²SCAN+rVV10, 0.18 (21%) in optB88-vdW and 0.27 (30%) in RPBE. These are too few for a pass.", "A lower arrangement may exist. A fragment that is no step's reactant has seldom had such a start.", "Of 161 random states and tops on covered faces, a search twice as long from another seed found one lower by over 0.1 eV for 29 (18%), by 1.12 eV at most, and only a higher one for 25. It found one for 1 of the 2 that had none.", "In 14 random cases with no spin in the narrower cells, VASP's r²SCAN+rVV10 gave the saddles' heights over their two ends within 0.008 eV of this program's on average (1.0% of their mean size), and 0.04 eV at worst."], "outcome": "The top is a saddle that was converged on DFT's forces, with a negative curvature along its mode. DFT relaxations from its two sides gave the structures before and after it. Those could stop at 0.05 eV/Å, so either may be a shelf and no true minimum.", "top_above_the_reactants_eV": {"covered": {"rev-vdW-DF2": 1.02, "r²SCAN+rVV10": 1.02, "optB88-vdW": 1.06, "RPBE": 1.19, "range": "0.17 eV, 16% of their mean size (0.04 eV without RPBE)"}, "clean": {"rev-vdW-DF2": 0.31, "r²SCAN+rVV10": 0.26, "optB88-vdW": 0.37, "RPBE": 0.4}}, "top_above_the_free_molecule_eV": {"covered": {"rev-vdW-DF2": -0.91, "r²SCAN+rVV10": -1.66, "optB88-vdW": -0.77, "RPBE": 3.23, "range": "4.89 eV, 298% of their mean size (0.89 eV without RPBE)", "signs": "differ, but only by RPBE's"}, "clean": {"rev-vdW-DF2": -4.66, "r²SCAN+rVV10": -5.43, "optB88-vdW": -4.47, "RPBE": -1.51}}, "rise_of_the_top_from_the_clean_face_eV": {"rev-vdW-DF2": 3.75, "r²SCAN+rVV10": 3.77, "optB88-vdW": 3.7, "RPBE": 4.74, "range": "1.04 eV, 26% of their mean size (0.07 eV without RPBE)", "signs": "agree"}, "entrance": "PET-MAD pressed the molecule through the layer onto the slab and lifted it off in several ways, and DFT relaxed only the highest point of the lowest one or two, with the height of its centre held and springs that keep its bonds from stretching far, which can raise it. A point whose layer then moved by over 0.8 Å is passed over, so the easiest way in may be lower. It lay 4.3 Å from the slab, and at -0.18 eV against the free molecule in rev-vdW-DF2. So no clear barrier over the gas was seen, but the potential may hide one further in. The layer moved by up to 0.6 Å in that relaxation, so a point further in may lie higher.", "rates": {"about": "By transition-state theory, at kT/h over the highest in free energy of the top and the two sides, with no tunnelling, diffusion or count of equivalent paths. Where two fragments meet, a constant is per site, and is to be multiplied by both coverages. The adsorbate's atoms vibrate harmonically on a rigid slab, with imaginary modes and those under 50 cm⁻¹ raised to that, which understates the entropy of what is loosely bound. They leave out the layer's own vibrations and the entropy of its arrangements. The products apart have no energy here, so no rise to them is counted.", "°C": [200, 300, 400], "forward": {"rev-vdW-DF2_zero_point_change_to_the_top_eV": -0.17, "rev-vdW-DF2_prefactor_over_the_top_at_300_°C_per_s": "8.4e+12", "log10_rate_constant_per_s": {"rev-vdW-DF2": [3.7, 5.4, 6.6], "r²SCAN+rVV10": [3.8, 5.4, 6.6], "optB88-vdW": [3.4, 5.1, 6.3], "RPBE": [1.9, 3.9, 5.3], "range": [1.9, 1.5, 1.3], "range_without_RPBE": [0.4, 0.3, 0.3]}}, "from_the_gas": {"about": "Of an ideal gas that is trapped at every collision, and then either leaves or takes this step, on 15 sites a nm². It assumes a free way to where the path begins, which may be a ready hole in the layer, so the real chance may be orders of magnitude lower.", "collisions_per_site_and_s_at_10_Pa": [4200.0, 3800.0, 3500.0], "log10_chance_per_collision_if_the_way_in_is_free": {"rev-vdW-DF2": [0.0, 0.0, -0.1], "r²SCAN+rVV10": [0.0, 0.0, 0.0], "optB88-vdW": [0.0, -0.1, -0.7], "RPBE": [-40.5, -34.7, -30.6], "range": [40.5, 34.7, 30.6], "range_without_RPBE": [0.0, 0.1, 0.7]}}}, "in_rev-vdW-DF2": {"apart": {"Ir(EtCp)(chd)*": "Ir to 5 Ir; C to 1 Ir (×6)"}, "along_the_path": {"before": {"eV_against_the_top_on_the_structures_mesh": -0.98, "parting_C6–H7_Å": 1.1, "bonded": "Ir to 5 Ir; C to 1 Ir (×6)"}, "top": {"eV_against_the_top_on_the_structures_mesh": 0.0, "parting_C6–H7_Å": 1.45, "bonded": "Ir to 5 Ir; C to 1 Ir (×6); H to 1 Ir"}, "after": {"eV_against_the_top_on_the_structures_mesh": -0.62, "parting_C6–H7_Å": 2.29, "bonded": "Ir to 5 Ir; C to 1 Ir (×6); H to 2 Ir"}}, "at_the_top": {"bonds_to_the_slab_Å": {"Ir1–Ir(s)": [2.63, 2.67, 2.74, 2.86, 2.94], "C6–Ir(s)": [2.33], "H7–Ir(s)": [1.71], "C9–Ir(s)": [2.26], "C14–Ir(s)": [2.14], "C16–Ir(s)": [2.14], "C18–Ir(s)": [2.19], "C30–Ir(s)": [2.17]}, "own_bonds_Å": {"C2–C6": 1.51, "C6–C9": 1.46, "C9–C10": 1.43, "Ir1–C12": 2.23, "C10–C12": 1.44, "C12–C14": 1.51, "C9–C16": 1.52, "C14–C16": 1.53, "Ir1–C20": 2.15, "C18–C20": 1.47, "Ir1–C22": 2.17, "C20–C22": 1.43, "C22–C24": 1.52, "C24–C27": 1.53, "C18–C30": 1.44, "C27–C30": 1.52}, "bader_charge_e": -0.34, "bader_charges_e": {"Ir1": 0.24, "C2": 0.03, "C6": -0.05, "C9": -0.07, "C10": -0.06, "C12": -0.07, "C14": -0.1, "C16": -0.08, "C18": -0.09, "C20": -0.08, "C22": -0.08, "C24": 0.06, "C27": 0.05, "C30": -0.09}, "work_function_eV": {"the_layer_alone": 3.64, "with_it": 3.51}, "wavenumbers_cm-1": "779i 58 93 109 112 121 125 136 186 193 198 224 238 255 258 268 352 370 396 406 424 429 446 517 540 544 560 589 621 627 715 734 737 802 806 815 849 859 867 876 905 917 950 970 974 982 993 1005 1019 1039 1057 1067 1077 1128 1135 1139 1148 1172 1199 1214 1219 1251 1265 1273 1306 1322 1334 1348 1364 1388 1393 1405 1432 1436 1436 1439 1807 2810 2873 2902 2915 2949 2952 2953 2954 2961 2964 3005 3012 3017 3018 3070 3077", "to_the_nearest_spectators_Å": ["H3–H(l) 1.98", "H4–H(l) 2.23", "H19–N(l) 2.36"], "structure_Å": "Ir1 0.00 0.00 0.84; C2 6.09 -0.69 2.81; H3 6.95 0.00 2.84; H4 6.37 -1.59 2.25; H5 5.89 -0.98 3.85; C6 4.86 -0.03 2.22; H7 5.21 0.83 1.11; H8 4.59 0.89 2.76; C9 3.68 -0.83 1.92; C10 2.35 -0.43 2.25; H11 2.15 0.44 2.88; C12 1.39 -1.42 1.84; H13 0.73 -1.86 2.60; C14 2.22 -2.47 1.12; H15 1.80 -3.48 1.22; C16 3.66 -2.32 1.60; H17 3.92 -2.95 2.48; C18 -1.92 2.00 1.95; H19 -2.02 3.09 2.01; C20 -0.61 1.45 2.29; H21 0.17 2.19 2.52; C22 -0.58 0.16 2.91; H23 0.29 -0.04 3.54; C24 -1.84 -0.42 3.53; H25 -1.88 0.00 4.55; H26 -1.74 -1.51 3.67; C27 -3.15 -0.10 2.81; H28 -3.42 -0.93 2.14; H29 -3.96 -0.04 3.56; C30 -3.12 1.21 2.05; H31 -4.04 1.79 2.09; Ir(s) -0.33 1.57 -1.63; Ir(s) 0.20 -1.07 -1.61; Ir(s) 2.06 0.69 -0.82; Ir(s) -2.46 1.19 -0.02; Ir(s) -1.89 -1.57 -0.10; Ir(s) 4.53 -0.18 -0.08; Ir(s) 2.61 -2.00 -0.92; Ir(s) 4.97 -2.82 -0.02; H(l) 7.56 0.40 1.00; H(l) 8.05 -2.36 0.98; N(l) -2.81 5.14 1.17"}}, "notes": ["Ir(EtCp)(chd)* is bound differently on the clean face (Ir to 5 Ir; C to 1 Ir (×5)), so the two faces' values are of unlike states.", "On the clean face, the saddle's mode hardly changes the reacting C–H distance, so it's mainly another motion, such as a turn, a slide or an approach to the slab.", "The two faces' tops are bound in unlike ways, so their difference includes a change of path.", "In RPBE the reactant lies above the free molecule at this structure, so barriers and rates from that state mean little there."], "doubts": ["Some of these results are doubtful; see the notes after them."], "notes_on_the_results": {"doubts": ["Ir(EtCp)(chd)* has a ring that lies on the surface, and holds its Ir by only one carbon, so it's well on the way to splitting.", "Ir(EtCp)(chd)* on the clean face has a ring that lies on the slab, and holds its Ir by only one carbon, so it's well on the way to splitting."]}, "run_times": ["a search for a fragment's layers with the learned potential PET-MAD (200 atoms): 4,865 s on 16 vCPUs (AMD EPYC).", "anneals by molecular dynamics, and relaxations with a learned potential, and not DFT (148 atoms): 34 s on one shared H100.", "relaxations with a learned potential, and not DFT (148 atoms): 1 s on one shared H100.", "rev-vdW-DF2 relaxation of a slab in our DFT code, 4 runs (148 atoms): 391 to 1,111 s each on 16 vCPUs (AMD EPYC, Intel Xeon).", "rev-vdW-DF2 single point on a slab in our DFT code, with a search for lower electronic states, 4 runs (148 to 179 atoms): 205 to 693 s each on 16 vCPUs (AMD EPYC, Intel Xeon).", "a search for a fragment's poses with the learned potential PET-MAD (151 atoms): 2,101 s on 16 vCPUs (AMD EPYC).", "a search for a step's saddles with the learned potential PET-MAD, 2 runs (151 to 179 atoms): 2,412 to 4,378 s each on 16 vCPUs (AMD EPYC, Intel Xeon).", "a search for a fragment's poses among spectators with the learned potential PET-MAD (179 atoms): 2,259 s on 16 vCPUs (AMD EPYC).", "rev-vdW-DF2 search for a saddle and its ends in our DFT code, with the learned potential PET-MAD choosing the steps (179 atoms): 4,696 s on 16 vCPUs (Intel Xeon).", "r²SCAN+rVV10 single point on a slab in our DFT code, with a search for lower electronic states, 2 runs (148 to 179 atoms): 312 to 333 s each on 16 vCPUs (AMD EPYC).", "optB88-vdW single point on a slab in our DFT code, with a search for lower electronic states, 2 runs (148 to 179 atoms): 103 to 145 s each on 16 vCPUs (AMD EPYC).", "RPBE single point on a slab in our DFT code, with a search for lower electronic states, 2 runs (148 to 179 atoms): 74 to 261 s each on 16 vCPUs (AMD EPYC, Intel Xeon).", "rev-vdW-DF2 force constants of an adsorbate by finite differences in our DFT code, 6 runs (179 atoms): 1,476 to 3,350 s each on 16 vCPUs (AMD EPYC, Intel Xeon)."]}